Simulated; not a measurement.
{"step": "SiH2I2* → SiH2I* + I*", "covered_by": "I*, 10 in the cell, or 6.3 a nm²", "face": "PtSi(011)", "about": "Part of a network of reactions for the thermal atomic layer deposition of PtSi on itself. The slab was cut from the crystal at rev-vdW-DF2's lattice (a = 5.657, b = 3.626, c = 5.967 Å), and is 8.2 Å thick, with its lowest 50% of atoms held and Si outermost. In rev-vdW-DF2 it had the lowest surface energy of 37 endings of 9 low-index faces that aren't polar, each in its smallest cell, at chemical potentials midway between those of the film's equilibria with its two neighbouring solids. In rev-vdW-DF2's tests of this slab with Cl, CO and an adatom, a finer k-mesh than the energies' moved an energy of adsorption by up to 0.02 eV (1.4%), and more held layers by 0.11 eV (9.7%), where the percentages are of those energies' mean size.", "method": "Plane-wave PAW DFT in our DFT code. rev-vdW-DF2 made the structures and vibrations, from starts that learned potentials proposed, and r²SCAN+rVV10, optB88-vdW and RPBE are single points on those structures. optB88-vdW is close kin to rev-vdW-DF2, so their agreement shows little. RPBE has no dispersion, so it binds large fragments too weakly, to the slab and to each other. A star marks what is adsorbed. Energies are electronic, with no zero-point energy unless they say so. PET-MAD ran with D3 dispersion. The slab is Pt48Si48, with its lowest 48 atoms held, in a cell of 1.58 nm² by 27.5 Å, with a dipole correction. Its k-mesh is 2×2 shifted for structures and 2×2 shifted for energies, which are extrapolated from a Gaussian smearing of 0.2 eV. Each energy had a search for lower electronic states. rev-vdW-DF2's also tested for a magnet, and the other methods have spin only where it found one. In a bond or a structure the slab's atoms are marked (s) and the layer's (l), and z is from the slab's highest atom under the layer alone. Atoms count as bonded within 1.22 times the sum of their covalent radii plus 0.1 Å, and hollows of different stacking aren't told apart. Wavenumbers are with the slab held still, so by the reduced mass the stretch of a bond to one of its atoms is too low, by up to about half where that atom is much the lighter. The layer is held still too, so the stretch of a heavy atom's bond to one of its light atoms can be several times too low. The layer's copies are spectators, and whatever the equation names is added to them. Every structure has that same count, which stay whole on the slab but are arranged anew, and its energy is taken against the layer alone, as its own search arranged it, which needn't be the lowest way. What is added can squeeze the spectators into the rest of a small cell, which can cost more than on a wide face at this coverage. Only a metal atom that is added, bare or in a complex, may bond to spectators, and not if one of its ligands is their like. Any other bond to one counts as another species, and so as another step. Whether such a layer would form, or last at a process's temperature, isn't tested here. Each reactant and product is at its lowest found, in a cell of its own with the whole layer. But SiH2I2* was sought by landing the free molecule, so a lower form may lie behind a barrier. A path may pass through such a form, and the values still count from the given one.", "the_layer_alone_in_rev-vdW-DF2": {"copies_by_their_bonds": {"I to 1 Si": 8, "I to 2 Pt and 1 Si": 2}}, "search": "The learned potential PET-MAD began 18 scans and 40 guesses with the bonds half made, tried tops in 96 further arrangements of the spectators, and refined the lowest. DFT tried 3 of its lowest paths, and a lower one may exist. Moves between sites, of the spectators too, are taken to be faster than the step.", "known_errors": ["Against 15 barriers of small molecules on Ru, Rh, Ir and NiAl, derived from measurements (three are those of functionals that match molecular beams, one of them RPBE), the mean absolute error was 0.41 eV (46% of the mean size) in rev-vdW-DF2, 0.50 (55%) in r²SCAN+rVV10, 0.35 (39%) in optB88-vdW and 0.16 (18%) in RPBE. On average rev-vdW-DF2 put the 7 from the gas 0.56 eV (77%) too low, the 5 splittings on the surface 0.29 eV (31%) too low and the 3 recombinations 0.28 eV (22%) too high. In rev-vdW-DF2, 29 differences between them of over 0.2 eV (0.87 on average) were 58% off, and 86% had the right sign. So rev-vdW-DF2 missed our pass mark (0.2 eV and 25%, with differences under 50% off and 85% right in sign). RPBE met it. Trends between faces are barely tested. No measured case had a halogen, a precursor or a large ligand, or was on Mo or a silicide.", "That check is of clean faces. Among spectators only two values were checked, water's binding among O on Ru and CO's barrier to burning among O on Rh (with 0.44 of a layer, against the measured 0.5), and the mean absolute error was 0.18 eV (20% of the mean size) in rev-vdW-DF2, 0.33 (37%) in r²SCAN+rVV10, 0.18 (21%) in optB88-vdW and 0.27 (30%) in RPBE. These are too few for a pass.", "A lower arrangement may exist. A fragment that is no step's reactant has seldom had such a start.", "Of 161 random states and tops on covered faces, a search twice as long from another seed found one lower by over 0.1 eV for 29 (18%), by 1.12 eV at most, and only a higher one for 25. It found one for 1 of the 2 that had none.", "In 14 random cases with no spin in the narrower cells, VASP's r²SCAN+rVV10 gave the saddles' heights over their two ends within 0.008 eV of this program's on average (1.0% of their mean size), and 0.04 eV at worst."], "outcome": "The top is a saddle that was converged on DFT's forces, with a negative curvature along its mode. DFT relaxations from its two sides gave the structures before and after it. Those could stop at 0.05 eV/Å, so either may be a shelf and no true minimum.", "top_above_the_reactants_eV": {"covered": {"rev-vdW-DF2": 1.59, "r²SCAN+rVV10": 1.82, "optB88-vdW": 1.73, "RPBE": 2.76, "range": "1.17 eV, 59% of their mean size (0.23 eV without RPBE)"}, "clean": {"rev-vdW-DF2": 0.1, "r²SCAN+rVV10": 0.08, "optB88-vdW": 0.15, "RPBE": 0.14}}, "top_above_the_free_molecule_eV": {"covered": {"rev-vdW-DF2": 1.17, "r²SCAN+rVV10": 1.29, "optB88-vdW": 1.22, "RPBE": 3.1, "range": "1.93 eV, 114% of their mean size (0.12 eV without RPBE)", "signs": "agree"}, "clean": {"rev-vdW-DF2": -0.48, "r²SCAN+rVV10": -0.56, "optB88-vdW": -0.52, "RPBE": 0.42}}, "top_above_the_products_eV": {"covered": {"rev-vdW-DF2": 0.68, "r²SCAN+rVV10": 0.7, "optB88-vdW": 0.75, "RPBE": 0.47, "range": "0.28 eV, 43% of their mean size (0.07 eV without RPBE)"}, "clean": {"rev-vdW-DF2": 1.57, "r²SCAN+rVV10": 1.81, "optB88-vdW": 1.58, "RPBE": 1.7}}, "reaction_energy_eV": {"covered": {"rev-vdW-DF2": 0.91, "r²SCAN+rVV10": 1.12, "optB88-vdW": 0.98, "RPBE": 2.29, "range": "1.38 eV, 104% of their mean size (0.21 eV without RPBE)", "signs": "agree"}, "clean": {"rev-vdW-DF2": -1.48, "r²SCAN+rVV10": -1.73, "optB88-vdW": -1.43, "RPBE": -1.57}}, "rise_of_the_top_from_the_clean_face_eV": {"rev-vdW-DF2": 1.65, "r²SCAN+rVV10": 1.86, "optB88-vdW": 1.73, "RPBE": 2.68, "range": "1.03 eV, 52% of their mean size (0.21 eV without RPBE)", "signs": "agree"}, "rates": {"about": "By transition-state theory, at kT/h over the highest in free energy of the top and the two sides, with no tunnelling, diffusion or count of equivalent paths. Where two fragments meet, a constant is per site, and is to be multiplied by both coverages. The adsorbate's atoms vibrate harmonically on a rigid slab, with imaginary modes and those under 50 cm⁻¹ raised to that, which understates the entropy of what is loosely bound. They leave out the layer's own vibrations and the entropy of its arrangements.", "°C": [200, 300, 400], "forward": {"rev-vdW-DF2_zero_point_change_to_the_top_eV": -0.03, "rev-vdW-DF2_prefactor_over_the_top_at_300_°C_per_s": "9.1e+11", "log10_rate_constant_per_s": {"rev-vdW-DF2": [-4.7, -1.8, 0.3], "r²SCAN+rVV10": [-7.1, -3.8, -1.4], "optB88-vdW": [-6.2, -3.0, -0.8], "RPBE": [-17.1, -12.0, -8.5], "range": [12.4, 10.2, 8.8], "range_without_RPBE": [2.4, 2.0, 1.7]}}, "backward": {"rev-vdW-DF2_zero_point_change_to_the_top_eV": -0.02, "rev-vdW-DF2_prefactor_over_the_top_at_300_°C_per_s": "4.9e+12", "log10_rate_constant_per_s": {"rev-vdW-DF2": [5.7, 6.9, 7.8], "r²SCAN+rVV10": [5.5, 6.7, 7.6], "optB88-vdW": [4.9, 6.3, 7.2], "RPBE": [7.9, 8.8, 9.4], "range": [3.0, 2.5, 2.2], "range_without_RPBE": [0.8, 0.6, 0.6]}}, "from_the_gas": {"about": "Of an ideal gas that is trapped at every collision, and then either leaves or takes this step, on 15 sites a nm². It assumes a free way to where the path begins, which may be a ready hole in the layer, so the real chance may be orders of magnitude lower.", "collisions_per_site_and_s_at_10_Pa": [4800.0, 4400.0, 4000.0], "log10_chance_per_collision_if_the_way_in_is_free": {"rev-vdW-DF2": [-17.9, -15.6, -13.9], "r²SCAN+rVV10": [-19.2, -16.7, -14.8], "optB88-vdW": [-18.4, -16.0, -14.2], "RPBE": [-38.5, -32.5, -28.3], "range": [20.6, 16.9, 14.4], "range_without_RPBE": [1.3, 1.1, 0.9]}}}, "in_rev-vdW-DF2": {"apart": {"SiH2I2*": "it lies clear of the slab", "I*": "I to 2 Pt and 1 Si", "SiH2I*": "Si to 1 Si"}, "along_the_path": {"before": {"eV_against_the_top_on_the_structures_mesh": -0.53, "parting_I1–Si2_Å": 2.46, "bonded": "it lies clear of the slab"}, "top": {"eV_against_the_top_on_the_structures_mesh": 0.0, "parting_I1–Si2_Å": 2.59, "bonded": "I to 1 Pt; Si to 1 Si"}, "after": {"eV_against_the_top_on_the_structures_mesh": -0.68, "parting_I1–Si2_Å": 3.6, "bonded": "I to 1 Pt and 1 Si; Si to 1 Si"}}, "at_the_top": {"bonds_to_the_slab_Å": {"I1–Pt(s)": [3.14], "Si2–Si(s)": [2.66]}, "own_bonds_Å": {"I1–Si2": 2.59, "Si2–H3": 1.49, "Si2–H4": 1.48, "Si2–I5": 2.54}, "bader_charge_e": 0.04, "bader_charges_e": {"I1": -0.25, "Si2": 2.0, "H3": -0.6, "H4": -0.61, "I5": -0.49}, "work_function_eV": {"the_layer_alone": 4.95, "with_it": 5.2}, "wavenumbers_cm-1": "29i 18 30 65 78 83 180 218 268 400 654 712 739 2134 2190", "to_the_nearest_spectators_Å": ["H3–I(l) 2.89", "H4–I(l) 2.95", "I1–I(l) 3.66"], "structure_Å": "I1 0.00 0.00 1.73; Si2 2.10 -1.42 2.27; H3 3.37 -0.75 1.92; H4 1.99 -2.90 2.22; I5 2.03 -1.07 4.79; Pt(s) 0.89 0.73 -1.20; Si(s) 1.80 -1.48 -0.37; I(l) 6.18 -0.09 1.85; I(l) 2.63 -5.75 1.85; I(l) -3.19 1.75 2.15"}}, "notes": ["SiH2I2* is bound differently on the clean face (I to 1 Si), so the two faces' values are of unlike states.", "The two faces' tops are bound in unlike ways, so their difference includes a change of path.", "In RPBE the reactant lies above the free molecule at this structure, so barriers and rates from that state mean little there."], "notes_on_the_results": {"doubts": ["SiH2I2*, with the layer, moves an atom of the slab by about 0.81 Å, so it doesn't simply lie on the face as that was cut.", "I*, with the layer, moves an atom of the slab by about 0.82 Å, so it doesn't simply lie on the face as that was cut.", "SiH2I*, with the layer, moves an atom of the slab by about 0.85 Å, so it doesn't simply lie on the face as that was cut."]}, "run_times": ["a search for a fragment's layers with the learned potential PET-MAD (116 atoms): 3,617 s on 16 vCPUs (AMD EPYC).", "anneals by molecular dynamics, and relaxations with a learned potential, and not DFT (106 atoms): 83 s on one shared H100.", "relaxations with a learned potential, and not DFT (106 atoms): 2 s on one shared H100.", "rev-vdW-DF2 relaxation of a slab in our DFT code, 5 runs (106 atoms): 125 to 218 s each on 16 vCPUs (AMD EPYC, Intel Xeon).", "rev-vdW-DF2 single point on a slab in our DFT code, with a search for lower electronic states, 4 runs (106 to 111 atoms): 45 to 988 s each on 16 vCPUs (AMD EPYC, Intel Xeon).", "a search for a fragment's poses with the learned potential PET-MAD (101 atoms): 768 s on 16 vCPUs (AMD EPYC).", "a search for a step's saddles with the learned potential PET-MAD, 2 runs (101 to 111 atoms): 1,919 to 3,417 s each on 16 vCPUs (AMD EPYC, Intel Xeon).", "a search for a fragment's poses among spectators with the learned potential PET-MAD (111 atoms): 706 s on 16 vCPUs (AMD EPYC).", "rev-vdW-DF2 search for a saddle and its ends in our DFT code, with the learned potential PET-MAD choosing the steps (111 atoms): 1,712 s on 16 vCPUs (Intel Xeon).", "r²SCAN+rVV10 single point on a slab in our DFT code, with a search for lower electronic states, 2 runs (106 to 111 atoms): 259 to 370 s each on 16 vCPUs (Intel Xeon).", "optB88-vdW single point on a slab in our DFT code, with a search for lower electronic states, 2 runs (106 to 111 atoms): 50 to 73 s each on 16 vCPUs (AMD EPYC, Intel Xeon).", "RPBE single point on a slab in our DFT code, with a search for lower electronic states, 2 runs (106 to 111 atoms): 65 to 168 s each on 16 vCPUs (Intel Xeon).", "rev-vdW-DF2 force constants of an adsorbate by finite differences in our DFT code (111 atoms): 1,639 s on 16 vCPUs (Intel Xeon)."]}